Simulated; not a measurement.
{"formula": "AsTeSe", "space_group": "C2/m", "property": "spin–orbit splittings at the band edges", "method": {"name": "r²SCAN with spin–orbit coupling", "program": "dft", "known_error": "In our tests on 11 semiconductors with no atom heavier than tellurium, r²SCAN's split-off energies were typically 5% under the measured ones (in Carrier and Wei, arXiv:cond-mat/0403409), while its gaps are usually too narrow, and its spin splittings have had only one test against measurement (Sakano et al., arXiv:1205.3005)."}, "notes": ["The bands, and so the gap, were made self-consistent with spin–orbit coupling, with no atom moved.", "The crystal has an inversion, which with time reversal keeps every level twofold, so no band's spins are split.", "Coordinates of k are in the reciprocal axes of the conventional cell.", "The remaining notes are on the crystal's structure and ground state.", "The ground state's two gaps alone don't show whether spin–orbit coupling has inverted the bands.", "With spin–orbit coupling a gap in r²SCAN+rVV10 is usually too narrow, unless the bands are inverted, so it needn't be nearer the real one than the gap without."], "caution": "Some of these results are doubtful; see the notes after them.", "structure": {"cell": {"a": 11.079, "b": 3.993, "c": 7.981, "beta": 106.29}, "sites": [["As", "4i", 0.1272, 0, 0.3415], ["Te", "4i", 0.373, 0, 0.9166], ["Se", "4i", 0.3496, 0, 0.4028]], "relaxed_in": "r²SCAN+rVV10", "starting_structure": "a calculated one from the Alexandria database"}, "values": {"r²SCAN_gap_without_the_coupling_eV": 0.35, "r²SCAN_gap_with_the_coupling_eV": 0.18, "valence_top_at": "zone-boundary point k = (1, 0, −0.5)", "conduction_bottom_at": "zone-boundary point k = (1, 0, −0.5)", "valence_spin_splitting_meV": 0, "valence_spin_splitting_coefficient_α_eV_Å": 0, "conduction_spin_splitting_meV": 0, "conduction_spin_splitting_coefficient_α_eV_Å": 0}, "ground_state": {"method": "r²SCAN+rVV10", "program": "dft", "energy_above_hull_meV_per_atom": 38, "magnetic_order": "none"}, "notes_on_the_results": {"notes": ["In so narrow a gap the coupling may have inverted the bands, which this calculation doesn't check.", "Without the coupling, neither edge is a threefold level that lies clear of the other bands, so no split-off energy is given.", "The remaining notes are on the crystal's structure and ground state.", "In r²SCAN+rVV10, a gap as narrow as this crystal's is often half the real one, or less."]}, "run_times": {"this_property": ["r²SCAN single point, 2 runs (6 atoms): 3 s (60 k-points) and 8 s (240 k-points) on 4 vCPUs (AMD EPYC).", "r²SCAN single point with band energies (6 atoms, 144 k-points, bands at 231 k-points): 8 s on 16 vCPUs (AMD EPYC).", "r²SCAN single point with band energies, 2 runs (6 atoms, 144 k-points): 10 s (bands at 33 k-points) and 10 s (bands at 20 k-points) on 4 vCPUs (AMD EPYC).", "r²SCAN+SOC single point with band energies (6 atoms, 108 k-points, with a search for the band edges): 2.2 min on 16 vCPUs (AMD EPYC).", "Together these used 40 vCPU-minutes."]}}